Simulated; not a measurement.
{"formula": "Ni4Cu2Si7", "space_group": "C2/m", "property": "electric field gradients and quadrupole couplings", "method": {"name": "r²SCAN", "program": "our DFT code", "known_error": "In our tests on 74 crystals, 83 quadrupole couplings of various elements lay typically 10% from the measured ones, and within 25% four times in five, though small ones can be far off."}, "notes": ["The gradients are for atoms at rest. Vzz is the tensor's principal value of largest size. A coupling is the size of eQVzz/h, for the isotope's tabulated quadrupole moment Q (Stone, IAEA, INDC(NDS)-0833, 2021). A site's number counts its element's sites in the structure's order."], "caution": "Some of these results are doubtful; see the notes after them.", "values": {"sites": {"Ni1": {"Vzz_1e21_V_per_m2": 0.91, "asymmetry": 0.04, "isotope": "61Ni", "quadrupole_coupling_size_MHz": 3.57, "highest_NQR_line_MHz": 1.78}, "Ni2": {"Vzz_1e21_V_per_m2": -1.03, "asymmetry": 0.24, "isotope": "61Ni", "quadrupole_coupling_size_MHz": 4.03, "highest_NQR_line_MHz": 2.03}, "Cu": {"Vzz_1e21_V_per_m2": -4.31, "asymmetry": 0.61, "Vzz_axis": "towards a neighbouring Ni", "isotope": "63Cu", "quadrupole_coupling_size_MHz": 22.9, "highest_NQR_line_MHz": 12.1}, "Si1": {"Vzz_1e21_V_per_m2": 8.1, "asymmetry": 0.89}, "Si2": {"Vzz_1e21_V_per_m2": -0.29, "asymmetry": 0.53}, "Si3": {"Vzz_1e21_V_per_m2": 2.82, "asymmetry": 0.15}, "Si4": {"Vzz_1e21_V_per_m2": -0.52, "asymmetry": 0.55}}}, "structure": {"cell": {"a": 12.389, "b": 3.728, "c": 7.892, "beta": 111.57}, "sites": [["Ni", "4i", 0.1597, 0, 0.5994], ["Ni", "4i", 0.4945, 0, 0.8369], ["Cu", "4i", 0.3067, 0, 0.9101], ["Si", "2a", 0, 0, 0], ["Si", "4i", 0.0044, 0, 0.3328], ["Si", "4i", 0.3358, 0, 0.2252], ["Si", "4i", 0.335, 0, 0.5702]], "relaxed_in": "r²SCAN", "starting_structure": "a guess, made by putting other elements into another crystal's structure, and relaxing or resizing it with learned potentials"}, "ground_state": {"method": "r²SCAN", "program": "our DFT code", "energy_above_hull_meV_per_atom": 16, "magnetic_order": "none"}, "notes_on_the_results": {"notes": ["By Löwdin's projections, Cu's d orbitals hold 9.70 electrons, and dxy + dx²−y² − (dxz + dyz)/2 − dz² is +0.01, with z along the axis of Vzz. These counts move charge from anions to cations, so they compare only between sites with like neighbours, and to about 0.03 electron. A positive imbalance makes Vzz more positive, but uneven p orbitals, which aren't counted, often outweigh it.", "The gradient at Ni1 and Ni2 is less sure than the known error says. In our repeats of gradients over 0.3 × 10²¹ V/m² that passed our other checks, our DFT code's and VASP's sizes differed by over a quarter at 17 of 48 sites of Ni and 12 of 44 of Ir, against 4% of all others.", "At Ni1, Ni2, Si1, Si2, Si3 and Si4, a coarser mesh of k-points may change the gradient by up to a quarter, or by 0.04 × 10²¹ V/m² where it is small.", "Where the asymmetry is near 1, Vzz's sign and axis say little."]}, "run_times": {"this_property": ["Our DFT code, r²SCAN single point with electric field gradients, 2 runs (13 atoms): 15 s (525 k-points) and 28 s (1,152 k-points) on 16 vCPUs (AMD EPYC).", "Our DFT code, r²SCAN single point (13 atoms, 525 k-points): 24 s on 16 vCPUs (AMD EPYC).", "Together these used 18 vCPU-minutes."]}}